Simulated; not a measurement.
{"formula": "CrRhPt4", "space_group": "Fddd", "property": "relaxed structure and formation energy", "method": {"name": "r²SCAN", "program": "dft", "known_error": "On magnetic metals in our tests, it missed measured formation enthalpies by 0.08 eV per atom and volumes by 2% on average. Its competing phases and elements may have used any of our builds. Put on one zero, their energies agreed within 0.13 meV per atom in nine of ten, but about one magnetic run in fifty ended in another state."}, "notes": ["A learned potential took the relaxation's first steps, and DFT finished it. No distortion of lower symmetry was looked for, except any that an order of spins or orbitals brings, so the crystal may be unstable against one.", "The values with spin–orbit coupling rest on a further run, with no atom moved and the spins started along c. All the others leave it out.", "The hull is built from a list of measured and predicted phases of these elements, in the same method. Most of those were relaxed by a learned potential and then loosely by DFT, which in a few left the potential's cell as it was.", "In our tests the cohesive energies of 22 transition metals missed by 0.4 eV per atom on average, and a compound carries its elements' errors in proportion.", "The states at the Fermi level are averaged over about 0.1 eV.", "A label such as Pt1 counts that element's sites, in the structure's order.", "The formation energy is relative to antiferromagnetic bcc Cr, fcc Rh and fcc Pt.", "Our list of phases has no other structure of this formula, so none was compared.", "r²SCAN puts the magnetic metals Cr, Fe and Co too low in energy beside many of their compounds, so one that has been made can seem unstable, most of all where that element is among its competing phases. In our tests, the formation energies of CoSb, Co₂P, Zr₂Co, HfCo₂, FeGe, FeSi and Cr₃Si lay about 0.1 to 0.2 eV per atom above measured ones, but those of Pt's alloys with Cr or Fe (CrPt₃, FePt, FePt₃ and Fe₃Pt) lay about as far below.", "r²SCAN can give a metal moments that are too large, or that the real one lacks, and can choose the wrong order."], "caution": "Some of these results are doubtful; see the notes after them.", "values": {"formation_energy_eV_per_atom": -0.209, "energy_above_hull_meV_per_atom": 25, "cohesive_energy_eV_per_atom": 5.48, "band_gap_eV": 0.0, "states_at_fermi_level_per_eV_per_atom": 1.38, "unenhanced_sommerfeld_coefficient_mJ_per_K2_per_mol_of_atoms": 3.25, "density_g_per_cm3": 17.57, "volume_Å3_per_atom": 14.73, "magnetic_order": "antiferromagnetic", "kind_of_order_is_decided_in_this_method": true, "net_moment_μB_per_formula_unit": 0.0, "formation_energy_with_spin_orbit_eV_per_atom": -0.203, "band_gap_with_spin_orbit_eV": 0.0, "states_at_fermi_level_with_spin_orbit_per_eV_per_atom": 1.3, "dimensions_of_bonding": 3, "is_polar": false, "nearest_neighbours_Å": {"Cr–Pt": 2.73, "Pt–Pt": 2.73, "Rh–Pt": 2.73}, "neighbours": {"Cr": "10 Pt (4 at 2.73, 4 at 2.75 and 2 at 2.82 Å) and 2 Rh at 2.74 Å [cuboctahedron]", "Rh": "10 Pt (4 at 2.73, 4 at 2.75 and 2 at 2.78 Å) and 2 Cr at 2.74 Å [cuboctahedron]", "Pt1": "3 Cr (2 at 2.73 and 1 at 2.82 Å), 2 Rh at 2.73 Å and 7 Pt at 2.73 to 2.79 Å [cuboctahedron]", "Pt2": "7 Pt at 2.73 to 2.77 Å, 2 Cr at 2.75 Å and 3 Rh (2 at 2.75 and 1 at 2.78 Å) [cuboctahedron]"}, "lowest_mixture_of_other_formulas": [{"formula": "CrPt3", "space_group": "Pm-3m", "share_of_atoms": 0.444, "formation_energy_eV_per_atom": -0.334, "structure_is_from": "the Materials Project"}, {"formula": "CrPt5", "space_group": "Cmmm", "share_of_atoms": 0.333, "formation_energy_eV_per_atom": -0.239, "structure_is_from": "Alexandria"}, {"formula": "Rh3Pt", "space_group": "I4/mmm", "share_of_atoms": 0.222, "formation_energy_eV_per_atom": -0.023, "structure_is_from": "the Materials Project"}], "energy_above_that_mixture_meV_per_atom": 25}, "structure": {"origin_choice": 2, "cell": {"a": 5.477, "b": 7.756, "c": 16.647}, "sites": [["Cr", "8a", 0.125, 0.125, 0.125], ["Rh", "8b", 0.125, 0.125, 0.625], ["Pt", "16g", 0.125, 0.125, 0.2943], ["Pt", "16g", 0.125, 0.125, 0.4582]], "relaxed_in": "r²SCAN", "before_relaxation": {"source": "a calculated one from the Alexandria database", "space_group": "Fddd", "origin_choice": 2, "cell": {"a": 5.532, "b": 7.791, "c": 16.68}, "sites": [["Cr", "8a", 0.125, 0.125, 0.125], ["Rh", "8b", 0.125, 0.125, 0.625], ["Pt", "16g", 0.125, 0.125, 0.2934], ["Pt", "16g", 0.125, 0.125, 0.4576]]}}, "notes_on_the_results": {"notes": ["In its magnetic order, a distortion shifts atoms by up to 0.01 Å, which is averaged out in the structure that is given."]}, "run_times": {"relaxation_and_ground_state": ["The learned potential PET-OMat, first guess at the structure, which DFT may not use (12 atoms): 9 s on 4 vCPUs (AMD EPYC).", "r²SCAN single point (12 atoms, 48 k-points, spin-polarised): 56 s on 4 vCPUs (Intel Xeon).", "r²SCAN single point (12 atoms, 256 k-points, spin-polarised, light settings): 27 s on 16 vCPUs (AMD EPYC).", "r²SCAN relaxation, 4 runs (spin-polarised): from 23 s (12 atoms, 256 k-points, 5 steps) to 2.4 min (24 atoms, 120 k-points, 5 steps) on 16 vCPUs, summing to 5.8 min.", "r²SCAN single point, 11 runs (spin-polarised): from 7 s (12 atoms, 256 k-points, light settings) to 74 s (24 atoms, 192 k-points, light settings) on 16 vCPUs (AMD EPYC), summing to 4.4 min.", "r²SCAN single point with band energies (24 atoms, 270 k-points, bands at 176 k-points, spin-polarised): 92 s on 16 vCPUs (AMD EPYC).", "r²SCAN single point with density of states (24 atoms, 48 k-points, 384-point k-mesh for the density of states, spin-polarised): 40 s on 16 vCPUs (AMD EPYC).", "r²SCAN+SOC single point with density of states (24 atoms, 48 k-points, 384-point k-mesh for the density of states): 2.6 min on 16 vCPUs (AMD EPYC).", "Together these used 4.2 vCPU-hours."]}}